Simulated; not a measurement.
{"formula": "CaYIO6", "space_group": "P-31c", "property": "band gap", "method": {"name": "HSE06, without phonons or spin–orbit coupling, but for the values that name the coupling", "program": "dft", "known_error": "In our tests on crystals other than halides to which it gave 4 to 6 eV, HSE06 missed 14 measured band gaps by 0.4 eV on average, nearly always too narrow, and 28 edges of absorption by as much, either way."}, "notes": ["HSE06's band edges were sought on its k-mesh, at points where the ground state's bands lie at or near their edges, and where its own levels pointed to a narrower gap. So a place that symmetry doesn't fix is usually taken from those bands, and is only rough.", "The change that spin–orbit coupling makes to the gap is from HSE06 made self-consistent with it.", "Coordinates of k are in the reciprocal axes of the conventional cell."], "values": {"band_gap_eV": 4.67, "gap_type": "indirect", "valence_top_at": "near k = (0.49, −0.25, 0.36)", "conduction_bottom_at": "Γ", "least_direct_gap_eV": 4.71, "least_direct_gap_at": "Γ", "band_gap_with_spin_orbit_eV": 4.67, "least_direct_gap_with_spin_orbit_eV": 4.71}, "structure": {"cell": {"a": 5.562, "c": 9.432}, "sites": [["Ca", "2b", 0, 0, 0], ["Y", "2c", "1/3", "2/3", 0.25], ["I", "2d", "2/3", "1/3", 0.25], ["O", "12i", 0.0512, 0.3887, 0.6377]], "relaxed_in": "r²SCAN", "starting_structure": "a calculated one from the Alexandria database"}, "ground_state": {"method": "r²SCAN", "program": "dft", "energy_above_hull_meV_per_atom": 41, "band_gap_eV": 3.48, "band_gap_with_spin_orbit_eV": 3.49, "magnetic_order": "none"}, "run_times": {"this_property": ["HSE06 single point with band energies (18 atoms, 32 k-points, bands at 1 k-point): 19 s on 16 vCPUs (AMD EPYC).", "HSE06 single point with band energies (18 atoms, 18 k-points, bands at 1 k-point): 13 s on 16 vCPUs (Intel Xeon).", "HSE06+SOC single point with band energies (18 atoms, 18 k-points, bands at 1 k-point): 3.4 min on 16 vCPUs (Intel Xeon).", "Together these used 63 vCPU-minutes."]}}